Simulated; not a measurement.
{"formula": "K4Y3ScO8", "space_group": "R-3m", "property": "band gap", "method": {"name": "HSE06, without phonons or spin–orbit coupling, but for the values that name the coupling", "program": "dft", "known_error": "In our tests on crystals other than halides to which it gave 4 to 6 eV, HSE06 missed 14 measured band gaps by 0.4 eV on average, nearly always too narrow, and 28 edges of absorption by as much, either way."}, "notes": ["Whether the gap is direct is left open, since the calculated cell is nearly 4 copies of a smaller one, whose bands it folds together."], "values": {"band_gap_eV": 5.48, "gap_type": null, "least_direct_gap_eV": null, "band_gap_with_spin_orbit_eV": 5.46}, "structure": {"cell": {"a": 6.796, "c": 18.522}, "sites": [["K", "3a", 0, 0, 0], ["K", "9e", 0.5, 0, 0], ["Y", "9d", 0.5, 0, 0.5], ["Sc", "3b", 0, 0, 0.5], ["O", "6c", 0, 0, 0.2291], ["O", "18h", 0.1604, 0.8396, 0.561]], "relaxed_in": "r²SCAN", "starting_structure": "a calculated one from the Alexandria database"}, "ground_state": {"method": "r²SCAN", "program": "dft", "energy_above_hull_meV_per_atom": 17, "band_gap_eV": 4.36, "magnetic_order": "none"}, "notes_on_the_results": {"notes": ["The gap with spin–orbit coupling is HSE06's, less the 0.02 eV that the coupling takes from the gap in r²SCAN on this structure."]}, "run_times": {"this_property": ["HSE06 single point with band energies (16 atoms, 25 k-points, bands at 3 k-points): 22 s on 16 vCPUs (Intel Xeon).", "r²SCAN+SOC single point with band energies (16 atoms, 50 k-points, with a search for the band edges over many further k-points): 15 s on 16 vCPUs (Intel Xeon).", "Together these used 9.9 vCPU-minutes.", "Of these, the runs added for a study of the band edges with spin–orbit coupling (methods run: r²SCAN+SOC) used 4.0 vCPU-minutes.", "A calculation may also rest on runs that weren't added for it."]}}